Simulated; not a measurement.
{"formula": "MoSe2", "space_group": "P6_3/mmc", "property": "a dopant's or impurity's charge states, levels and formation energy", "of": {"defect": "Pd on Mo's site"}, "series": ["Guests on Mo's site in MoSe2 (P6_3/mmc)", "Pd on Mo's site in different crystals"], "results": {"r²SCAN+rVV10": {"method": {"name": "r²SCAN+rVV10 supercell at one k-point, searched from several starting structures in PBEsol, corrected for its size, and set against HSE06's band edges, with the energies of the states that are stable or nearly so from a larger supercell of 114 atoms at four k-points", "program": "VASP 6.6.1 for the supercells and the alignment of the band edges, and our DFT code for the host's permittivities, gap in HSE06 and competing phases, with our own scripts for the search, the relaxations and the size correction", "known_error": "As it's run here, against 33 measured levels of 4d and 5d metals on a site (21 in Si or Ge), this method was 0.18 eV off on average, or 14% of the gap (35% at worst), and mostly too high, where guessing mid-gap is 26% off. Any that it didn't find in the gap (5) count as at its edge. That passed our mark. The tests of the method as it's run here weren't blind: the calculation, and our rules for which values count, were refined after results on those cases had been seen, though nothing was fitted to them. Formation energies were checked only for 8 interstitial 3d metals in Si, and were 0.43 eV (16%) from measured ones on average, and mostly too low.", "formation_energies": "They are VASP's, all raised by 0.01 eV, which is our DFT code's difference from it on single points at a charge of −1, each with its own elements. That is because VASP's PAW files here are lighter."}, "values": {"host_band_gap_in_HSE06_eV": 1.39, "stable_charges": [1, 0, -1, -2], "transition_levels": [{"charges": "+1/0", "above_valence_band_eV": 0.32, "below_conduction_band_eV": 1.07}, {"charges": "0/-1", "above_valence_band_eV": 0.66, "below_conduction_band_eV": 0.73}, {"charges": "-1/-2", "above_valence_band_eV": 1.18, "below_conduction_band_eV": 0.22}], "formation_energy_with_fermi_level_at_valence_band_top_eV": {"+2": 2.73, "+1": 2.44, "0": 2.76, "-1": 3.42, "-2": 4.6, "-3": 6.46}, "formation_energy_with_fermi_level_in_mid_gap_eV": 2.73, "growth_for_these_energies": {"favours_the_defect": "most", "chemical_potentials_from_elements_at_0_K_eV": {"Pd": -0.55, "Mo": -1.84}, "in_equilibrium_with": ["solid PdSe₂ (structure by analogy)"]}, "unpaired_electrons": {"+1": null, "0": null, "-1": 1, "-2": null}, "capture_of_a_carrier": {"check_of_the_relaxation_energy": {"method": "r²SCAN+rVV10 in VASP, on its own structures, corrected for each cell's size", "in_the_first_supercell_at_one_k_point_eV": 0.1, "in_114_atoms_with_four_k_points_eV": 0.07}, "charge_before": 0, "captures": "electron", "zero_phonon_line_eV": 0.73, "relaxation_energy_eV": 0.1, "mean_phonon_energy_meV": 20, "huang_rhys_factor": 5.0, "classical_barrier_to_nonradiative_capture_eV": 0.98, "emission_peak_if_radiative_eV": 0.63, "emission_width_at_300_K_eV": 0.17}}, "bader_charges": {"method": "Bader's partition of r²SCAN+rVV10's density in our DFT code, on VASP's structures and spins, in units of e. They are usually much smaller than formal charges.", "by_the_cell's_charge": {"+1": {"guest": 0.12, "atom_that_it_replaces": 1.07, "nearest_neighbours": [{"element": "Mo", "count": 1, "mean_charge": 1.11, "in_the_perfect_crystal": 1.07}, {"element": "Se", "count": 5, "mean_charge": -0.36, "in_the_perfect_crystal": -0.53}]}, "0": {"guest": 0.12, "atom_that_it_replaces": 1.07, "nearest_neighbours": [{"element": "Mo", "count": 1, "mean_charge": 1.11, "in_the_perfect_crystal": 1.07}, {"element": "Se", "count": 5, "mean_charge": -0.39, "in_the_perfect_crystal": -0.53}]}, "−1": {"guest": 0.13, "atom_that_it_replaces": 1.07, "nearest_neighbours": [{"element": "Mo", "count": 2, "mean_charge": 1.1, "in_the_perfect_crystal": 1.07}, {"element": "Se", "count": 5, "mean_charge": -0.43, "in_the_perfect_crystal": -0.53}]}, "−2": {"guest": 0.12, "atom_that_it_replaces": 1.07, "nearest_neighbours": [{"element": "Mo", "count": 2, "mean_charge": 1.08, "in_the_perfect_crystal": 1.07}, {"element": "Se", "count": 5, "mean_charge": -0.47, "in_the_perfect_crystal": -0.53}]}}}, "second_code": {"method": "Our DFT code repeated the stable states in r²SCAN+rVV10 as single points on VASP's structures and spins, with its own PAW files and its own energies of the elements. It then searched each for a lower electronic state, with the spin free and the atoms held. The structures, the band edges, any change in a larger supercell and any hydrogen-like estimate are taken from the first calculation, so those aren't checked.", "levels_above_valence_band": {"(+1/0)": {"VASP_eV": 0.32, "dft_eV": 0.33, "difference_as_percent_of_the_gap": 0.6}, "(0/−1)": {"VASP_eV": 0.66, "dft_eV": 0.67, "difference_as_percent_of_the_gap": 0.1}, "(−1/−2)": {"VASP_eV": 1.18, "dft_eV": 1.18, "difference_as_percent_of_the_gap": 0.4}}, "formation_energy_from_the_elements_in_mid_gap": {"VASP_eV": 4.01, "dft_eV": 4.02, "difference_as_percent": 0.2}, "search_by_charge": {"+1": "It found no state more than 0.05 eV lower.", "0": "It found no state more than 0.05 eV lower.", "−1": "It found no state more than 0.05 eV lower.", "−2": "It found no state more than 0.05 eV lower."}}, "g0w0": {"method": "Our DFT code ran G₀W₀ from r²SCAN, without spin–orbit coupling, on the host's own cell, with a k-mesh of 5×5×2, and on the defect's closed shells, with the supercell's 54 sites and one k-point. A closed shell's quasiparticle gives the level with the atoms held, and our own code corrects that for the cell's size, taking its charge as a point. It also adds the change that treating the layers as dielectric slabs makes to r²SCAN+rVV10's level in that cell. VASP's energy of the relaxation that follows is added where an electron leaves, and subtracted where one arrives. A level that takes several electrons at once is the mean of its steps. These levels weren't converged in the cell's size or checked against measurements, and a d or f level can depend strongly on the functional from which G₀W₀ starts.", "host's_gap_eV": 1.3, "levels": {"(+1/0)": {"r²SCAN+rVV10's_level_as_percent_of_HSE06's_gap": 23, "doubt": "Our DFT code warned of this quasiparticle, or it mixes several of r²SCAN's orbitals.", "G₀W₀'s_level_above_its_valence_band_eV": 0.28, "as_percent_of_its_gap": 21, "steps": [{"from_charge": 0, "to_charge": 1, "G₀W₀'s_level_with_the_atoms_held_eV": 0.25, "r²SCAN+rVV10's_relaxation_energy_eV": 0.07, "change_in_a_larger_supercell_eV": -0.04}]}, "(0/−1)": {"r²SCAN+rVV10's_level_as_percent_of_HSE06's_gap": 48, "G₀W₀'s_level_above_its_valence_band_eV": 0.6, "as_percent_of_its_gap": 46, "steps": [{"from_charge": 0, "to_charge": -1, "G₀W₀'s_level_with_the_atoms_held_eV": 0.79, "r²SCAN+rVV10's_relaxation_energy_eV": 0.1, "change_in_a_larger_supercell_eV": -0.08}]}, "(−1/−2)": {"r²SCAN+rVV10's_level_as_percent_of_HSE06's_gap": 85, "G₀W₀'s_level_above_its_valence_band_eV": 1.22, "as_percent_of_its_gap": 93, "steps": [{"from_charge": -2, "to_charge": -1, "G₀W₀'s_level_with_the_atoms_held_eV": 1.17, "r²SCAN+rVV10's_relaxation_energy_eV": 0.07, "change_in_a_larger_supercell_eV": -0.02}]}}}}, "HSE06": {"method": {"name": "HSE06 supercell at one k-point, with the atoms relaxed from where r²SCAN+rVV10 left them after a search in PBEsol, and corrected for its size, with r²SCAN+rVV10's changes of energy in a larger supercell of 114 atoms at four k-points", "program": "Our DFT code, after the semilocal runs in VASP 6.6.1, with our own scripts for the search, the relaxations and the size correction", "known_error": "As it's run here, against 33 measured levels of 4d and 5d metals on a site (21 in Si or Ge), this method was 0.12 eV off on average, or 10% of the gap (32% at worst), and mostly too high, where guessing mid-gap is 26% off. Any that it didn't find in the gap (6) count as at its edge. That passed our mark. The tests of the method as it's run here weren't blind: the calculation, and our rules for which values count, were refined after results on those cases had been seen, though nothing was fitted to them."}, "values": {"host_band_gap_eV": 1.41, "stable_charges": [1, 0, -1, -2], "transition_levels": [{"charges": "+1/0", "above_valence_band_eV": 0.21, "below_conduction_band_eV": 1.21}, {"charges": "0/-1", "above_valence_band_eV": 0.62, "below_conduction_band_eV": 0.79}, {"charges": "-1/-2", "above_valence_band_eV": 1.08, "below_conduction_band_eV": 0.34}], "capture_of_a_carrier": {"check_of_the_relaxation_energy": {"method": "r²SCAN+rVV10 in VASP, on its own structures, corrected for each cell's size", "in_the_first_supercell_at_one_k_point_eV": 0.1, "in_114_atoms_with_four_k_points_eV": 0.07}, "charge_before": 0, "captures": "electron", "zero_phonon_line_eV": 0.79, "relaxation_energy_eV": 0.04, "mean_phonon_energy_meV": null, "huang_rhys_factor": null, "classical_barrier_to_nonradiative_capture_eV": null, "emission_peak_if_radiative_eV": 0.75, "emission_width_at_300_K_eV": 0.11}}}, "DD-RSH-CAM": {"method": {"name": "DD-RSH-CAM supercell at one k-point, with the atoms relaxed from where r²SCAN+rVV10 left them after a search in PBEsol, and corrected for its size, with r²SCAN+rVV10's changes of energy in a larger supercell of 114 atoms at four k-points", "program": "Our DFT code, after the semilocal runs in VASP 6.6.1, with our own scripts for the search, the relaxations and the size correction", "known_error": "As it's run here, against 31 measured levels of 4d and 5d metals on a site (21 in Si or Ge), this method was 0.17 eV off on average, or 13% of the gap (32% at worst), and mostly too high, where guessing mid-gap is 25% off. Any that it didn't find in the gap (6) count as at its edge. That passed our mark. It gave no value for 2 more. The tests of the method as it's run here weren't blind: the calculation, and our rules for which values count, were refined after results on those cases had been seen, though nothing was fitted to them."}, "values": {"host_band_gap_eV": 1.38, "stable_charges": [1, 0, -1, -2], "transition_levels": [{"charges": "+1/0", "above_valence_band_eV": 0.2, "below_conduction_band_eV": 1.18}, {"charges": "0/-1", "above_valence_band_eV": 0.62, "below_conduction_band_eV": 0.77}, {"charges": "-1/-2", "above_valence_band_eV": 1.04, "below_conduction_band_eV": 0.34}], "capture_of_a_carrier": {"check_of_the_relaxation_energy": {"method": "r²SCAN+rVV10 in VASP, on its own structures, corrected for each cell's size", "in_the_first_supercell_at_one_k_point_eV": 0.1, "in_114_atoms_with_four_k_points_eV": 0.07}, "charge_before": 0, "captures": "electron", "zero_phonon_line_eV": 0.77, "relaxation_energy_eV": 0.04, "mean_phonon_energy_meV": null, "huang_rhys_factor": null, "classical_barrier_to_nonradiative_capture_eV": null, "emission_peak_if_radiative_eV": 0.73, "emission_width_at_300_K_eV": 0.11}}}}, "agreement": "The functionals r²SCAN+rVV10, HSE06 and DD-RSH-CAM agree that this defect can turn positive (a donor level) or negative (an acceptor level), and that it is stable at a charge of +1, 0, −1 and −2. A level counts here however deep it is, and needn't dope the crystal. Of the levels that can be compared, (−1/−2) differs most: r²SCAN+rVV10, HSE06 and DD-RSH-CAM put it 85%, 77% and 75% of the way up their gaps, and differ by 10% of the gap. These results aren't independent: the hybrids start from r²SCAN+rVV10's structures and spins, or from each other's, and try no other charge, and r²SCAN+rVV10 takes HSE06's band edges. At a charge of +1 their spins differ, with a net moment of 1 μB in r²SCAN+rVV10, 3 μB in HSE06 and 3 μB in DD-RSH-CAM.", "formation_energy_from_the_elements_in_mid_gap": {"about": "The guest comes from its element at 0 K, and any atom that it replaces returns to its own, so no compound limits their chemical potentials. The Fermi level is in the middle of HSE06's gap, and each method has its own lowest charge there. The elements have r²SCAN's structures and magnetic orders in each method, but for weak moments and moves worth under 0.05 eV, and any change that r²SCAN found in a larger supercell is added in each. Unless it's noted otherwise, the r²SCAN and rev-vdW-DF2 values are VASP's, shifted by our DFT code's difference from it on single points in r²SCAN. The HSE06 value comes from the same code and supercells as its levels, with no dispersion forces. The rev-vdW-DF2 value comes from single points in VASP on r²SCAN's structures and spins, at each charge within 0.5 eV of the lowest in r²SCAN. HSE06's and rev-vdW-DF2's formation energies haven't been checked against measurements. The charge in mid-gap is −1 in r²SCAN+rVV10, −1 in HSE06, 0 in rev-vdW-DF2. HSE06's value rests on elemental Mo and Pd, and a hybrid is poorly suited to a metal with partly filled d bands.", "r²SCAN+rVV10": {"program": "VASP, shifted towards our DFT code", "charge": -1, "energy_eV": 4.02}, "HSE06": {"program": "our DFT code", "charge": -1, "energy_eV": 3.89, "by_charge_with_fermi_level_at_valence_band_top_eV": {"+1": 3.77, "0": 3.97, "−1": 4.6, "−2": 5.67}}, "rev-vdW-DF2": {"program": "VASP, shifted towards our DFT code", "charge": 0, "energy_eV": 3.83}, "agreement": {"on_the_sign": "they agree", "spread_eV": 0.19, "spread_as_percent_of_the_mean_size": 5}}, "explaining_quantities": {"about": "These are for the first supercell, and the charges that came out stable, except those whose energy is only an estimate. Each functional relaxes from the last one's structure, and stops once it's predicted to gain under 8 meV more (16 in r²SCAN, after its first step), so distances may be a few hundredths of an Å off its own minimum, or still the last one's. One k-point can split bonds that should be equal, by as much as 6% for a soft centre in a narrow gap, and so a splitting of that size doesn't show a real distortion. A guest's move off its site may be false too. Orbitals are Kohn–Sham ones at the supercell's one k-point, which misses the band edges, and count from that functional's own valence-band top with no correction for the cell's charge, so they aren't transition levels. The nearest atoms needn't all be bonded.", "host_band_edges_on_r²SCAN+rVV10's_structure_with_the_mean_potentials_aligned": {"r²SCAN+rVV10": {"valence_band_top_eV": 0.0, "conduction_band_bottom_eV": 0.98}, "HSE06": {"valence_band_top_eV": -0.24, "conduction_band_bottom_eV": 1.15}}, "host_static_permittivity_in_r²SCAN_principal_values": [6.8, 16.4, 16.4], "r²SCAN+rVV10": {"moments_and_shares": "within VASP's atomic spheres", "nearest_atoms_of_the_replaced_atom_Å": {"Se": [2.52, 2.52, 2.53, 2.53, 2.53, 2.53]}, "by_charge": {"+1": {"is_settled": false, "nearest_atoms_Å": {"Se": [2.43, 2.44, 2.48, 2.49, 2.64], "Mo": [2.92, 2.99]}, "guest_off_its_site_Å": 0.52, "largest_move_of_a_host_atom_Å": 0.28, "the_cell's_moment_μB": 1, "moment_on_the_guest_μB": 0.04, "highest_filled_orbital": {"eV": -0.25, "percent_on_the_guest": 2}, "lowest_empty_orbital": {"eV": 0.07, "percent_on_the_guest": 8}}, "0": {"is_settled": false, "no_atom_moved_in_this_functional": true, "nearest_atoms_Å": {"Se": [2.43, 2.45, 2.47, 2.47, 2.65], "Mo": [2.87, 2.98]}, "guest_off_its_site_Å": 0.59, "largest_move_of_a_host_atom_Å": 0.33, "the_cell's_moment_μB": 0, "highest_filled_orbital": {"eV": 0.08, "percent_on_the_guest": 6}, "lowest_empty_orbital": {"eV": 0.49, "percent_on_the_guest": 9}}, "-1": {"no_atom_moved_in_this_functional": true, "nearest_atoms_Å": {"Se": [2.42, 2.44, 2.44, 2.47, 2.65], "Mo": [2.86, 2.89]}, "guest_off_its_site_Å": 0.63, "largest_move_of_a_host_atom_Å": 0.27, "the_cell's_moment_μB": 1, "moment_on_the_guest_μB": 0.05, "highest_filled_orbital": {"eV": 0.49, "percent_on_the_guest": 7}, "lowest_empty_orbital": {"eV": 0.82, "percent_on_the_guest": 7}}, "-2": {"is_settled": false, "no_atom_moved_in_this_functional": true, "nearest_atoms_Å": {"Se": [2.42, 2.44, 2.44, 2.46, 2.68], "Mo": [2.85, 2.85]}, "guest_off_its_site_Å": 0.66, "largest_move_of_a_host_atom_Å": 0.3, "the_cell's_moment_μB": 0, "highest_filled_orbital": {"eV": 0.81, "percent_on_the_guest": 6}, "lowest_empty_orbital": {"eV": 1.17, "percent_on_the_guest": 11}}}}, "HSE06": {"moments_and_shares": "Hirshfeld's and Voronoi's, in our DFT code", "nearest_atoms_of_the_replaced_atom_Å": {"Se": [2.51, 2.51, 2.51, 2.51, 2.52, 2.52]}, "by_charge": {"+1": {"nearest_atoms_Å": {"Se": [2.44, 2.46, 2.46, 2.48, 2.74, 2.86], "Mo": [2.99, 3.02]}, "guest_off_its_site_Å": 0.41, "largest_move_of_a_host_atom_Å": 0.12, "the_cell's_moment_μB": 3, "moment_on_the_guest_μB": 0.25, "highest_filled_orbital": {"eV": -0.31, "percent_on_the_guest": 1}, "lowest_empty_orbital": {"eV": 0.55, "percent_on_the_guest": 8}}, "0": {"nearest_atoms_Å": {"Se": [2.41, 2.43, 2.44, 2.47, 2.65], "Mo": [2.9, 2.91]}, "guest_off_its_site_Å": 0.59, "largest_move_of_a_host_atom_Å": 0.26, "the_cell's_moment_μB": 0, "highest_filled_orbital": {"eV": -0.05, "percent_on_the_guest": 5}, "lowest_empty_orbital": {"eV": 0.93, "percent_on_the_guest": 6}}, "-1": {"nearest_atoms_Å": {"Se": [2.41, 2.42, 2.43, 2.45, 2.66], "Mo": [2.86, 2.9]}, "guest_off_its_site_Å": 0.62, "largest_move_of_a_host_atom_Å": 0.26, "the_cell's_moment_μB": 1, "moment_on_the_guest_μB": 0.06, "highest_filled_orbital": {"eV": 0.41, "percent_on_the_guest": 6}, "lowest_empty_orbital": {"eV": 1.32, "percent_on_the_guest": 7}}, "-2": {"nearest_atoms_Å": {"Se": [2.4, 2.42, 2.42, 2.44, 2.7], "Mo": [2.86, 2.86]}, "guest_off_its_site_Å": 0.64, "largest_move_of_a_host_atom_Å": 0.25, "the_cell's_moment_μB": 0, "highest_filled_orbital": {"eV": 0.77, "percent_on_the_guest": 5}, "lowest_empty_orbital": {"eV": 1.61, "percent_on_the_guest": 3}}}}, "DD-RSH-CAM": {"moments_and_shares": "Hirshfeld's and Voronoi's, in our DFT code", "nearest_atoms_of_the_replaced_atom_Å": {"Se": [2.51, 2.51, 2.52, 2.52, 2.52, 2.52]}, "by_charge": {"+1": {"nearest_atoms_Å": {"Se": [2.45, 2.46, 2.46, 2.48, 2.74, 2.87], "Mo": [2.99, 3.02]}, "guest_off_its_site_Å": 0.41, "largest_move_of_a_host_atom_Å": 0.12, "the_cell's_moment_μB": 3, "moment_on_the_guest_μB": 0.24, "highest_filled_orbital": {"eV": -0.29, "percent_on_the_guest": 1}, "lowest_empty_orbital": {"eV": 0.56, "percent_on_the_guest": 9}}, "0": {"nearest_atoms_Å": {"Se": [2.41, 2.43, 2.44, 2.47, 2.66], "Mo": [2.91, 2.91]}, "guest_off_its_site_Å": 0.58, "largest_move_of_a_host_atom_Å": 0.26, "the_cell's_moment_μB": 0, "highest_filled_orbital": {"eV": -0.02, "percent_on_the_guest": 5}, "lowest_empty_orbital": {"eV": 0.93, "percent_on_the_guest": 6}}, "-1": {"nearest_atoms_Å": {"Se": [2.41, 2.43, 2.43, 2.45, 2.67], "Mo": [2.87, 2.9]}, "guest_off_its_site_Å": 0.62, "largest_move_of_a_host_atom_Å": 0.26, "the_cell's_moment_μB": 1, "moment_on_the_guest_μB": 0.06, "highest_filled_orbital": {"eV": 0.37, "percent_on_the_guest": 5}, "lowest_empty_orbital": {"eV": 1.29, "percent_on_the_guest": 6}}, "-2": {"nearest_atoms_Å": {"Se": [2.4, 2.42, 2.42, 2.44, 2.71], "Mo": [2.86, 2.87]}, "guest_off_its_site_Å": 0.63, "largest_move_of_a_host_atom_Å": 0.23, "the_cell's_moment_μB": 0, "highest_filled_orbital": {"eV": 0.7, "percent_on_the_guest": 4}, "lowest_empty_orbital": {"eV": 1.57, "percent_on_the_guest": 7}}}}}, "structure": {"host": {"relaxed_in": "r²SCAN+rVV10", "relaxed_by": "our DFT code", "cell": {"a": 3.305, "c": 13.093}, "sites": [["Mo", "2c", "1/3", "2/3", 0.25], ["Se", "4f", "1/3", "2/3", 0.6234]], "starting_structure": "a calculated one from the Materials Project"}, "defect_in_r²SCAN+rVV10": {"supercell_vectors_Å": [[9.916, 0.0, 0.0], [4.958, 8.588, 0.0], [0.0, 0.0, 13.093]], "the_16_nearest_atoms_from_the_guest_by_charge_Å": {"+1, not settled": [["Se", 1.73, -0.63, -1.58], ["Se", -1.86, -0.5, -1.51], ["Se", 1.59, -0.54, 1.83], ["Se", -1.71, -0.38, 1.77], ["Se", -0.17, 2.3, -1.29], ["Mo", 1.61, -2.44, 0.17], ["Mo", -1.8, -2.38, 0.19], ["Mo", 3.19, 0.41, 0.2], ["Se", -0.18, 2.58, 2.05], ["Mo", -3.48, 0.51, 0.21], ["Mo", 1.47, 3.35, 0.3], ["Se", -0.13, -3.37, -1.45], ["Se", -0.12, -3.32, 1.84], ["Mo", -1.83, 3.38, 0.31], ["Se", 3.11, 2.37, -1.4], ["Se", 3.14, 2.34, 1.89]], "0, not settled": [["Se", 1.73, -0.59, -1.6], ["Se", -1.9, -0.41, -1.48], ["Se", 1.58, -0.51, 1.83], ["Se", -1.74, -0.28, 1.74], ["Se", -0.23, 2.32, -1.25], ["Mo", 1.59, -2.38, 0.16], ["Mo", -1.86, -2.32, 0.19], ["Mo", 3.16, 0.47, 0.19], ["Se", -0.24, 2.62, 2.03], ["Se", -0.18, -3.3, -1.44], ["Mo", -3.55, 0.61, 0.21], ["Mo", 1.41, 3.41, 0.3], ["Se", -0.16, -3.24, 1.83], ["Mo", -1.92, 3.42, 0.3], ["Se", 3.06, 2.43, -1.4], ["Se", 3.09, 2.4, 1.88]], "-1": [["Se", -1.86, -0.38, -1.51], ["Se", -1.69, -0.25, 1.74], ["Se", 1.82, -0.47, -1.57], ["Se", 1.67, -0.36, 1.79], ["Se", -0.08, 2.34, -1.24], ["Mo", 1.71, -2.29, 0.16], ["Mo", -1.79, -2.27, 0.18], ["Se", -0.1, 2.64, 2.01], ["Mo", 3.36, 0.57, 0.19], ["Se", -0.06, -3.21, -1.45], ["Mo", -3.49, 0.65, 0.2], ["Se", -0.05, -3.16, 1.82], ["Mo", 1.57, 3.49, 0.28], ["Mo", -1.78, 3.48, 0.29], ["Se", 3.2, 2.51, -1.42], ["Se", -3.38, 2.55, -1.43]], "-2, not settled": [["Se", -1.83, -0.35, 1.54], ["Se", -1.69, -0.24, -1.74], ["Se", 1.84, -0.38, 1.55], ["Se", 1.7, -0.27, -1.75], ["Se", -0.02, 2.37, 1.25], ["Mo", 1.77, -2.23, -0.15], ["Mo", -1.76, -2.24, -0.16], ["Se", -0.04, 2.65, -1.98], ["Se", 0.01, -3.15, 1.46], ["Mo", 3.42, 0.66, -0.17], ["Mo", -3.45, 0.69, -0.17], ["Se", 0.01, -3.11, -1.8], ["Mo", 1.66, 3.53, -0.26], ["Mo", -1.71, 3.53, -0.27], ["Se", 3.28, 2.58, 1.45], ["Se", -3.32, 2.6, 1.45]]}}}, "notes": {"on all the methods": ["Charges from +2 to −4 were calculated, in a supercell of 54 atoms whose images lie 9.9 Å apart. There, at one mean-value k-point, away from Γ, VASP relaxed 105 defect structures with PBEsol, and then, with r²SCAN+rVV10, the best at each charge that the defect held. A relaxation stops, often at its first step in the second functional, once it is predicted to gain under 4 meV more in the first or 8 meV in the second (16 after its first step), and that gain is counted. One that runs out of steps may have up to 50 meV left. The size correction (after Kumagai and Oba) uses a static permittivity of 6.8 to 16.4 by axis. That correction takes the crystal as uniform, and served for the search's comparisons of sites, structures and spins in PBEsol and r²SCAN+rVV10, and for relaxation energies. For the formation energies and levels it was then replaced, in each functional and supercell, by a like correction for a Gaussian charge in a stack of dielectric slabs, one for each layer, with 0.6 Å of vacuum between them and the same overall permittivities. That includes a dipole across the nearest gap between layers, whose size was matched to the far atoms' potentials. None of the tests against measurements used the slabs. Of the structures in PBEsol, 64 began from random distortions, at charges of +2, +1, 0, −1, −2 and −3. Where PBEsol left other forms near the best there, the lowest few were relaxed in r²SCAN+rVV10 too. Last, four in PBEsol began from the best structure of a nearby charge. That stage found no clearly lower state that is counted. Since the first supercell's size can decide between close structures, seven more of them, at charges of +1, 0, −1 and −2, were relaxed in r²SCAN+rVV10 in a larger one too. No clearly lower state came of that.", "Only the nearest neighbours are listed, so longer bonds may be left out.", "Every value leaves out spin–orbit coupling, which in r²SCAN+rVV10 hardly changes the host's gap.", "The host was relaxed with its symmetry kept. On a coarser k-mesh that both codes took, VASP's gap with the supercell's PAW files differs from our DFT code's in HSE06 by −0.001 eV (−0.1%), and in DD-RSH-CAM by +0.014 eV (+1.0%).", "DD-RSH-CAM's share of exact exchange comes from the electronic permittivity in r²SCAN, and wasn't made self-consistent. Fitted to the screening in the random-phase approximation on r²SCAN's bands, its inverse range is 1.35 Å⁻¹.", "The search can still miss a lower structure. In 91 settled defects of a random sample, twelve further random starting structures at each charge that they held lowered the least energy at some Fermi level by over 0.1 eV in 11, in r²SCAN's first supercell. The median of those falls was 0.4 eV (17% of the gap), and the largest 1.9 eV. Counting unstable charges too, 27 of 424 states fell by over 0.1 eV. This record's values include no such further random structures.", "To scale any error here, 0.1 eV is 7.2% of this crystal's gap in HSE06. The tests and other runs of ours that the methods' notes cite mostly used earlier builds of the programs."], "on r²SCAN+rVV10": ["Aligned by the mean electrostatic potential, HSE06's valence-band top lies 0.24 eV below r²SCAN+rVV10's, and its conduction-band bottom 0.18 eV above r²SCAN+rVV10's, whose gap is 0.98 eV with the supercell's settings. Unless it is said below, a deep level stays put while those edges move, so its depth changes by that edge's shift.", "With r²SCAN+rVV10, VASP also relaxed the states that are stable or nearly so in a larger supercell, of 114 atoms whose images lie 14.4 Å apart, and corrected them likewise. That changed their energies by +0.44 eV at +2, +0.23 eV at +1, +0.19 eV at 0, +0.11 eV at −1 and +0.09 eV at −2. In that cell they and the perfect crystal were last relaxed with four k-points in place of one, which by itself changed their energies by up to 0.06 eV. The results include those changes, while the structures and the relaxation that follows a capture are the first cell's. Any other charge takes the change of the nearest one that was repeated. Counting from the valence-band top, the first cell alone gave (+1/0) at 0.36 eV; (0/−1) at 0.75 eV; (−1/−2) at 1.20 eV. A still larger cell might move the formation energy by up to as much again, either way.", "At a charge of −2, it has 5 Se at 2.42 to 2.68 Å and 2 Mo at 2.85 Å, where Mo had 6 Se at 2.53 Å (of which 1 Se is now 3.31 Å away), and lies 0.7 Å off the site. At a charge of −1, with one unpaired electron and 64% of the atoms' spin on two Mo, it has 5 Se at 2.42 to 2.65 Å and 2 Mo at 2.86 to 2.89 Å, where Mo had 6 Se at 2.53 Å (of which 1 Se is now 3.32 Å away), and lies 0.6 Å off the site. At a charge of 0, it has 5 Se at 2.43 to 2.65 Å and 1 Mo at 2.87 Å, where Mo had 6 Se at 2.53 Å (of which 1 Se is now 3.32 Å away), and lies 0.6 Å off the site. At a charge of +1, with one unpaired electron and 68% of the atoms' spin on two Mo, it has 5 Se at 2.43 to 2.64 Å and 1 Mo at 2.92 Å, where Mo had 6 Se at 2.53 Å (of which 1 Se is now 3.30 Å away), and lies 0.5 Å off the site.", "At a charge of 0 the defect can capture an electron from the conduction-band bottom, which frees 0.73 eV. The atoms then move, by 2.6 amu^½ Å in mass-weighted distance, and give 0.10 eV to phonons, so the emission peaks at 0.63 eV. By the forces that set off that motion, the phonons' mean energy is 20 meV, and so the Huang–Rhys factor is 5.0. That makes the band 0.11 eV wide at half its height in the cold, and 0.17 eV at 300 K. The two states' parabolas cross 0.98 eV up, which is the classical barrier to capture without light. Any error in HSE06's gap passes into these energies. Stiff modes rule the phonons' mean energy, so the Huang–Rhys factor is a lower bound. This isn't the light of a transition within Pd's own d or f shells, which wasn't calculated. In our tests of an earlier version of this method in GaN, emission peaks were 0.15 to 0.9 eV too low, or 4 to 26% of its gap.", "Each layer's mean position in its plane was held, since in a supercell one defect can make whole layers slide, as it couldn't in a large crystal. Where Pd has a partly filled d or f shell, its levels are less sure, since r²SCAN misplaces such a shell. The spin isn't settled, since in the first supercell, with three unpaired electrons the charge of +1 lies only about 0.04 eV higher than with one; and with two unpaired electrons the charge of 0 lies only about 0.01 eV higher than with none; and with two unpaired electrons the charge of −2 lies only about 0.08 eV higher than with none. That near the conduction-band bottom, and at so high a charge, (−1/−2) may not lie in the gap at all, given the error of the correction for the cell's size.", "These numbers aren't settled, and are only for information. With the Fermi level at the valence-band top, the formation energy came out at 8.62 eV at a charge of −4.", "At a charge of −3, where it isn't stable, the last carriers may be the band's own, which only so small a cell holds near the defect.", "The chemical potentials rest on energies at 0 K in r²SCAN+rVV10, by our DFT code, of the elements, the host and any competing phases, each relaxed within its symmetry and searched for lower magnetic states in small cells. Those phases were picked from lists of known and predicted crystals by earlier calculations and learned potentials' estimates, so one may have been missed. Unmeasured cells that seem to be only the host with a little of the guest weren't counted.", "The formation energy depends only on the difference between the two chemical potentials, and other pairs may give the same."], "on HSE06": ["Our DFT code then relaxed the perfect cell and twelve of the defect's structures in HSE06, on the same lattice but without dispersion forces. The perfect cell's atoms moved by up to 0.02 Å, which gained 0.16 eV, and the defect's structures were given the same moves beforehand. The valence-band top and the gap of 1.41 eV are HSE06's by our DFT code for the crystal's own cell, whose atoms were relaxed likewise, but on a k-mesh and with its symmetry kept. That widened the gap by 0.02 eV.", "At each structure's end our DFT code searched for a lower electronic state, with the net spin free. The atoms were held in that search, so it can miss a state that is lower only once they have moved. At a charge of +2 the state that counts is that search's, with opposed moments and no net spin, and lies 0.07 eV below the state with no net spin from which the search began, which is part of its gain on relaxing. At a charge of 0 the state that counts is that search's, with opposed moments and no net spin, and lies 0.04 eV below the state with two unpaired electrons from which the search began, which is part of its gain on relaxing. At a charge of −2 the state that counts is that search's, with opposed moments and no net spin, and lies 0.06 eV below the state with no net spin from which the search began, which is part of its gain on relaxing. At a charge of −4 it found a state 0.31 eV lower, with a net moment of 2.0 μB, which isn't counted, since the host's atoms take moments in it.", "With r²SCAN+rVV10, VASP also relaxed the states that are stable or nearly so in a larger supercell, of 114 atoms whose images lie 14.4 Å apart, and corrected them likewise. That changed their energies by +0.44 eV at +2, +0.23 eV at +1, +0.19 eV at 0, +0.11 eV at −1 and +0.09 eV at −2. In that cell they and the perfect crystal were last relaxed with four k-points in place of one, which by itself changed their energies by up to 0.06 eV. HSE06 wasn't run in that cell, and its energies at those charges are given the same changes. Any other charge takes the change of the nearest one that was repeated.", "As the Fermi level rises through the gap, the defect's charge goes from +1 to 0, then −1, then −2. (+1/0) lies 0.21 eV above the valence-band top and 1.21 eV below the conduction-band bottom. (0/−1) lies 0.62 eV above the valence-band top and 0.79 eV below the conduction-band bottom. (−1/−2) lies 1.08 eV above the valence-band top and 0.34 eV below the conduction-band bottom.", "Counting from the valence-band top, the study from r²SCAN+rVV10's energies, in HSE06's gap of 1.39 eV on r²SCAN's structure, has (+1/0) at 0.32 eV; (0/−1) at 0.66 eV; (−1/−2) at 1.18 eV.", "At a charge of −2, it has 5 Se at 2.40 to 2.70 Å and 2 Mo at 2.86 Å, where Mo had 6 Se at 2.51 Å (of which 1 Se is now 3.31 Å away), and lies 0.6 Å off the site. At a charge of −1, with one unpaired electron and 76% of the atoms' spin on four Mo, it has 5 Se at 2.41 to 2.66 Å and 2 Mo at 2.86 to 2.90 Å, where Mo had 6 Se at 2.51 Å (of which 1 Se is now 3.32 Å away), and lies 0.6 Å off the site. At a charge of 0, it has 5 Se at 2.41 to 2.65 Å and 2 Mo at 2.91 Å, where Mo had 6 Se at 2.51 Å (of which 1 Se is now 3.34 Å away), and lies 0.6 Å off the site. At a charge of +1, with three unpaired electrons and 76% of the atoms' spin on four Mo, two Se and one Pd, it has 6 Se at 2.44 to 2.86 Å, where Mo had 6 Se at 2.51 Å, and lies 0.4 Å off the site.", "The defect's own relaxation in HSE06 gained 0.07 eV at +2, 0.02 eV at +1, 0.05 eV at 0, 0.02 eV at −1, 0.07 eV at −2, 0.05 eV at −3 and 0.02 eV at −4.", "At a charge of 0 the defect can capture an electron from the conduction-band bottom, which frees 0.79 eV. The atoms then move, by 1.6 amu^½ Å in mass-weighted distance, and give 0.04 eV to phonons, so the emission peaks at 0.75 eV. They relax too little within the cell for the phonons' energy to be told from noise, but by a classical estimate the band is 0.11 eV wide at half its height at 300 K. As it came, that energy is 22 meV, for a Huang–Rhys factor of 2.0, which is only for information. The two states' parabolas cross 3.2 eV up, which is the classical barrier to capture without light. Any error in HSE06's gap passes into these energies. This isn't the light of a transition within Pd's own d or f shells, which wasn't calculated. With so little relaxation the barrier can't be told from noise either. This hybrid's light, as it's calculated here, wasn't checked against measurement.", "Each layer's mean position in its plane was held, since in a supercell one defect can make whole layers slide, as it couldn't in a large crystal. Where Pd has a partly filled d or f shell, its levels are less sure, since its starting structures and spins come from semilocal functionals, and a hybrid too can misplace such a shell.", "The search can miss holes that are trapped on separate anions, and the hybrid was given a further start for them only where its notes say so, on one choice of atoms. So a state with several holes may lie lower than any here, by some tenths of an eV or more, which would move or add levels on the valence band's side."], "on DD-RSH-CAM": ["Our DFT code then relaxed the perfect cell and twelve of the defect's structures in DD-RSH-CAM, on the same lattice but without dispersion forces. The perfect cell's atoms moved by up to 0.02 Å, which gained 0.14 eV, and the defect's structures were given the same moves beforehand. The valence-band top and the gap of 1.38 eV are DD-RSH-CAM's by our DFT code for the crystal's own cell, whose atoms were relaxed likewise, but on a k-mesh and with its symmetry kept. That widened the gap by 0.02 eV. DD-RSH-CAM's share of exact exchange falls from 100% at short range to 8% at long range, which is the inverse of the crystal's electronic permittivity, and is half way between at 0.4 Å. Where a band edge is made of d levels whose shell isn't full, DD-RSH-CAM's gap can be far too wide: by 1 to 3 eV in the monoxides from MnO to NiO (Liu et al., 2020, J. Phys.: Condens. Matter 32, 015502). In our tests it is 0.7 eV too wide in TiO₂, whose shell is empty, and in LiCoO₂, whose cobalt has no moment, it is 6.5 eV where HSE06 gives 4.2.", "At each structure's end our DFT code searched for a lower electronic state, with the net spin free. The atoms were held in that search, so it can miss a state that is lower only once they have moved. At a charge of +2 the state that counts is that search's, with opposed moments and no net spin, and lies 0.07 eV below the state with no net spin from which the search began, which is part of its gain on relaxing. At a charge of 0 the state that counts is that search's, with opposed moments and no net spin, and lies 0.03 eV below the state with two unpaired electrons from which the search began, which is part of its gain on relaxing. At a charge of −2 the state that counts is that search's, with opposed moments and no net spin, and lies 0.10 eV below the state with no net spin from which the search began, which is part of its gain on relaxing. At a charge of −4 it found a state 0.31 eV lower, with a net moment of 2.0 μB, which isn't counted, since the host's atoms take moments in it.", "With r²SCAN+rVV10, VASP also relaxed the states that are stable or nearly so in a larger supercell, of 114 atoms whose images lie 14.4 Å apart, and corrected them likewise. That changed their energies by +0.44 eV at +2, +0.23 eV at +1, +0.19 eV at 0, +0.11 eV at −1 and +0.09 eV at −2. In that cell they and the perfect crystal were last relaxed with four k-points in place of one, which by itself changed their energies by up to 0.06 eV. DD-RSH-CAM wasn't run in that cell, and its energies at those charges are given the same changes. Any other charge takes the change of the nearest one that was repeated.", "As the Fermi level rises through the gap, the defect's charge goes from +1 to 0, then −1, then −2. (+1/0) lies 0.20 eV above the valence-band top and 1.18 eV below the conduction-band bottom. (0/−1) lies 0.62 eV above the valence-band top and 0.77 eV below the conduction-band bottom. (−1/−2) lies 1.04 eV above the valence-band top and 0.34 eV below the conduction-band bottom.", "Counting from the valence-band top, the study from r²SCAN+rVV10's energies, in HSE06's gap of 1.4 eV, has (+1/0) at 0.32 eV; (0/−1) at 0.66 eV; (−1/−2) at 1.18 eV. That puts (+1/0) 1.07 eV, (0/−1) 0.73 eV and (−1/−2) 0.22 eV below HSE06's conduction-band bottom.", "At a charge of −2, it has 5 Se at 2.40 to 2.71 Å and 2 Mo at 2.87 Å, where Mo had 6 Se at 2.51 Å (of which 1 Se is now 3.29 Å away), and lies 0.6 Å off the site. At a charge of −1, with one unpaired electron and 78% of the atoms' spin on four Mo, it has 5 Se at 2.41 to 2.67 Å and 2 Mo at 2.87 to 2.90 Å, where Mo had 6 Se at 2.51 Å (of which 1 Se is now 3.31 Å away), and lies 0.6 Å off the site. At a charge of 0, it has 5 Se at 2.41 to 2.66 Å and 2 Mo at 2.91 Å, where Mo had 6 Se at 2.51 Å (of which 1 Se is now 3.33 Å away), and lies 0.6 Å off the site. At a charge of +1, with three unpaired electrons and 76% of the atoms' spin on four Mo, two Se and one Pd, it has 6 Se at 2.45 to 2.87 Å, where Mo had 6 Se at 2.51 Å, and lies 0.4 Å off the site.", "The defect's own relaxation in DD-RSH-CAM gained 0.07 eV at +2, 0.02 eV at +1, 0.05 eV at 0, 0.02 eV at −1, 0.11 eV at −2, 0.05 eV at −3 and 0.01 eV at −4.", "At a charge of 0 the defect can capture an electron from the conduction-band bottom, which frees 0.77 eV. The atoms then move, by 1.5 amu^½ Å in mass-weighted distance, and give 0.04 eV to phonons, so the emission peaks at 0.73 eV. They relax too little within the cell for the phonons' energy to be told from noise, but by a classical estimate the band is 0.11 eV wide at half its height at 300 K. As it came, that energy is 23 meV, for a Huang–Rhys factor of 1.7, which is only for information. The two states' parabolas cross 3.3 eV up, which is the classical barrier to capture without light. Any error in DD-RSH-CAM's gap passes into these energies. This isn't the light of a transition within Pd's own d or f shells, which wasn't calculated. With so little relaxation the barrier can't be told from noise either. This hybrid's light, as it's calculated here, wasn't checked against measurement.", "Each layer's mean position in its plane was held, since in a supercell one defect can make whole layers slide, as it couldn't in a large crystal. Where Pd has a partly filled d or f shell, its levels are less sure, since its starting structures and spins come from semilocal functionals, and a hybrid too can misplace such a shell.", "The search can miss holes that are trapped on separate anions, and the hybrid was given a further start for them only where its notes say so, on one choice of atoms. So a state with several holes may lie lower than any here, by some tenths of an eV or more, which would move or add levels on the valence band's side."]}, "run_times": ["HSE06 single point, with a search for lower states, in our DFT code, 2 runs (54 atoms): 922 to 1,041 s each on 8 vCPUs (Intel Xeon).", "HSE06 relaxation, with a search for lower states, in our DFT code, 13 runs (54 atoms): 753 to 5,421 s each on 8 vCPUs (AMD EPYC, Intel Xeon).", "HSE06 band edges of the host in our DFT code, 2 runs (6 atoms): 7 to 11 s each on 16 vCPUs (Intel Xeon).", "HSE06 relaxation of the host's own cell in our DFT code (6 atoms): 10 s on 8 vCPUs (AMD EPYC).", "DD-RSH-CAM single point, with a search for lower states, in our DFT code, 2 runs (54 atoms): 1,826 to 2,076 s each on 8 vCPUs (Intel Xeon).", "DD-RSH-CAM relaxation, with a search for lower states, in our DFT code, 13 runs (54 atoms): 791 to 4,950 s each on 8 vCPUs (AMD EPYC, Intel Xeon).", "DD-RSH-CAM band edges of the host in our DFT code, 2 runs (6 atoms): 12 to 14 s each on 16 vCPUs (Intel Xeon).", "DD-RSH-CAM relaxation of the host's own cell in our DFT code (6 atoms): 13 s on 8 vCPUs (AMD EPYC).", "HSE06 single point of a reference in our DFT code, 2 runs (1 atoms): 12 to 25 s each on 8 vCPUs (AMD EPYC).", "r²SCAN+rVV10 single point, with a search for lower states, in our DFT code, 5 runs (54 atoms): 124 to 517 s each on 8 vCPUs (AMD EPYC, Intel Xeon).", "r²SCAN+rVV10 single point of a reference in our DFT code, 2 runs (1 atoms): 4 s each on 8 vCPUs (AMD EPYC).", "G₀W₀ of the host in our DFT code (6 atoms): 16 s on 16 vCPUs (AMD EPYC).", "G₀W₀ of a doped supercell in our DFT code, 2 runs (54 atoms): 80 to 267 s each on 16 vCPUs (AMD EPYC, Intel Xeon)."]}